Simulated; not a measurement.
{"formula": "YSc2Sb", "space_group": "Cmcm", "property": "magnetic ground state among collinear orders", "method": {"name": "r²SCAN+rVV10", "program": "dft", "known_error": "On metals with no moment on V to Ni or in an f shell in our tests, it told rightly whether a magnet has a net moment or is an antiferromagnet in 4 of 7, gave moments to 7 of 18 that have no magnetic order, and made weak magnets' moments several times too large. Its competing phases and elements may have used any of our builds. Put on one zero, their energies agreed within 0.13 meV per atom in nine of ten, but about one magnetic run in fifty ended in another state."}, "notes": ["The moments are spins alone, and a site's is that within a sphere whose radius is about 0.4 of its atom's shortest bond.", "The values with spin–orbit coupling rest on a further run, with no atom moved and the spins started along c. All the others leave it out."], "caution": "Some of these results are doubtful; see the notes after them.", "structure": {"cell": {"a": 4.063, "b": 11.573, "c": 8.802}, "sites": [["Y", "4c", 0, 0.0543, 0.25], ["Sc", "8f", 0, 0.3639, 0.0487], ["Sb", "4c", 0, 0.7626, 0.25]], "relaxed_in": "r²SCAN+rVV10", "starting_structure": "a calculated one from the Alexandria database"}, "values": {"magnetic_order": "antiferromagnetic", "kind_of_order_is_decided_in_this_method": false, "net_moment_μB_per_formula_unit": 0.0, "site_moments_μB": {"Y": [0.21, -0.21], "Sc": [0.4, -0.4]}, "with_spin_orbit": {"sizes_of_spin_moments_μB": {"Y": 0.21, "Sc": 0.4}}, "without_it_on_the_same_k_points": {"sizes_of_spin_moments_μB": {"Y": 0.21, "Sc": 0.4}}, "list_of_orders": [{"order": "the ground state's order (spins opposed in all of the Sc–Sc pairs at 3.25 Å, none at 3.43 Å and none at 3.60 Å)", "energy_meV_per_magnetic_atom": -3.2}, {"order": "parallel spins (0.1 μB on Y)", "energy_meV_per_magnetic_atom": 0}, {"order": "spins opposed in none of the Sc–Sc pairs at 3.25 Å, none at 3.43 Å and all at 3.60 Å (no moment on Y)", "energy_meV_per_magnetic_atom": 4.8}, {"order": "spins opposed in all of the Sc–Sc pairs at 3.25 Å, all at 3.43 Å and none at 3.60 Å (0.1 μB on Sc)", "energy_meV_per_magnetic_atom": 5.8}]}, "ground_state": {"method": "r²SCAN+rVV10", "program": "dft", "energy_above_hull_meV_per_atom": 87}, "notes_on_the_results": {"notes": ["By their coarse meshes of k-points, the list's energies can be several meV off.", "Another structure of this formula, one from Alexandria in space group Cmcm too but with its atoms arranged differently, lies 68 meV per atom below the crystal.", "The magnetic order is undecided, since the lowest states are too close to rank with confidence. One of them has a net moment of 1.5 μB per formula unit, and the values are for another. Spins are opposed in all of the Sc–Sc pairs at 3.26 Å and in none at 3.44 Å. DFT often gives a metal weak moments that the real one lacks, so this one's may not be real.", "This is the lowest state found from 15 collinear starts. The list's distances and energies, per Y or Sc atom, are from rougher runs with fewer k-points, on the structure relaxed from parallel spins. With the two compared states relaxed and with the full k-points, this state lies 3.4 meV per Y or Sc atom below parallel spins. The list leaves out further states, from +9.6 up."]}}